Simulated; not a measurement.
{"formula": "BeAl2SiN4", "space_group": "I-42m", "property": "second-order optical susceptibility", "method": {"name": "r²SCAN perturbation theory to third order, for the electrons at low frequency with the ions held", "program": "The DFT code for the response for the crystal's structure, with our own scripts for the figures over directions", "known_error": "In our tests on 17 crystals with gaps over 1.5 eV in r²SCAN, a main entry was typically 15% from the one measured with infrared light and at worst 3 times it, in NaNO₂, and small entries were far rougher."}, "notes": ["The response has local fields but no excitons, and keeps r²SCAN's own gap, which is about 4.0 eV on its k-mesh, though a mesh can miss the band edges.", "d is half of χ⁽²⁾, in Voigt's notation with x, y and z along a, b and c. Symmetry, and Kleinman's at low frequency, gives the entries that aren't listed, and all change sign in the inverted crystal.", "A powder's d is Kurtz and Perry's root mean square over orientations, which ignores phase matching. The largest d is a size, without its sign.", "Miller's ratio is the powder's d over the cube of the mean linear susceptibility.", "A direction in square brackets is a lattice vector's.", "The remaining notes are on the crystal's structure and ground state.", "The gap in r²SCAN is typically 20 to 30% too narrow, by our tests."], "structure": {"cell": {"a": 4.22, "c": 8.446}, "sites": [["Be", "2a", 0, 0, 0], ["Al", "4d", 0, 0.5, 0.25], ["Si", "2b", 0, 0, 0.5], ["N", "8i", 0.2435, 0.2435, 0.3831]], "relaxed_in": "r²SCAN", "starting_structure": "a calculated one from the Alexandria database"}, "values": {"powder_d_pm_per_V": 0.54, "largest_d_with_pump_and_harmonic_polarised_alike_pm_per_V": 0.74, "light_polarised_for_that_d": "along [221]", "d_pm_per_V": {"d14": -0.64}, "refractive_indices_for_light_polarised": {"across c": 2.072, "along c": 2.073}, "miller_ratio_pm_per_V": 0.015}, "ground_state": {"method": "r²SCAN", "program": "dft", "energy_above_hull_meV_per_atom": 50, "magnetic_order": "none"}, "notes_on_the_results": {"notes": ["The structure was relaxed with older ones."]}, "run_times": {"this_property": ["r²SCAN DFPT Raman tensors and χ⁽²⁾ with their ground state (8 atoms, 4×4×4 k-mesh, further k-points of its own for the field's response): 18 s on 16 vCPUs (Intel Xeon)."]}}